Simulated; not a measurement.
{"material": "PdIn on 4H-SiC(000-1)", "family": "contacts to silicon carbide", "design": {"semiconductor": "4H-SiC", "face": "(000-1)", "contact": "PdIn"}, "name": "PdIn on 4H-SiC(000-1)", "semiconductor": "4H-SiC", "semiconductor_face": "(000-1)", "contact": "PdIn", "contact_structure": "CsCl type", "contact_space_group": "Pm-3m", "spin": "none, so any magnetic order is left out", "terminating_element": null, "segregated_element": null, "method": "Periodic cells of alternating semiconductor and contact, each with two interfaces and its own orientation of the contact, which takes the strain. The learned potential PET-MAD chose each cell's endings and arrangement. Our DFT code then relaxed all but the semiconductor's middle in r²SCAN (PAW, 480 eV). A barrier joins r²SCAN's Fermi level to the bulk's HSE06 band edges through the electrostatic potential in that middle, with spin–orbit coupling in the valence edge. It is the named face's, and the interface energy is the mean of that face's and the opposite one's. The interface energy is against the bulk semiconductor and the strained contact, whose strain energy is the learned potential's, at the chemical potentials given, which are in the middle of any range that is left free, and against the pure element for any added atoms. That with no reservoir has each cell at the potentials that favour it least, of those that the two crystals allow. A relaxation has settled once its forces are under 0.12 eV/Å and the next step promises under 0.03 eV, or once they are under 0.35 eV/Å and two steps have gained under 0.03 eV.", "check_against_measurements": {"summary": "This method failed its comparison with measurements on such contacts. Against 8 published barriers of cleanly laid or reacted contacts on bare 6H-SiC, it was 0.39 eV off (root mean square), and 0.18 eV too high on average. Seven more, on oxygen-covered 3C-SiC, were 0.71 eV too low. Over all 15, the difference between two contacts was 0.51 eV off, which is worse than the 0.41 eV of predicting none, and had the right sign in only 12 of 23 pairs that differ by 0.2 eV or more. Most compounds, and interface energies, are unchecked. The calculated gaps are 0.11 to 0.14 eV under the measured ones in Hara's thesis (Kyoto University). So these values are this method's, and aren't known to be a real contact's.", "properties": {}}, "notes": ["on this polar face the barrier is rough, as the potential's slope in the semiconductor's middle is followed in a straight line to the face", "every interface is clean and at 0 K; the search lets the outer 3 to 4 Å of each crystal mix, which for a reactive metal can take up most or all of the contact, as that may be only 11 Å thick", "the search is short and can miss the lowest arrangement, and the barriers have no image lowering or band bending", "the k-mesh is shifted to leave out the zone's centre, so states at a band's very edge aren't sampled; a negative barrier means that the Fermi level lies in the band, and its size is rough", "VASP supplied the band edges' small steps from the k-mesh to the true extrema, and the spin–orbit shift", "the search could add or remove outer atoms, so the element that meets the contact needn't be the one that usually ends this face"], "electron_barrier_eV": 1.75, "hole_barrier_eV": 1.39, "hse06_band_gap_eV": 3.14, "interface_energy_J_per_m2": 1.64, "interface_energy_with_no_reservoir_J_per_m2": 2.28, "values_are": "means over the cells", "cells_without_a_result": 0, "barrier_standard_error_eV": 0.19, "barrier_standard_error_is": "from the 0.27 eV by which such a contact's cells usually scatter", "chemical_potentials_against_the_elements_eV": {"Si": -0.36, "C": -0.36, "Pd": -0.57, "In": -0.57}, "cells": [{"contact_face": "(111)", "contact_strains_percent": [-0.1, -0.1], "area_angstrom2": 73.7, "formula": "C81In25Pd30Si89", "electron_barrier_eV": 1.74, "hole_barrier_eV": 1.4, "interface_energy_J_per_m2": 1.63, "rough_electron_barrier_at_the_opposite_face_eV": 1.32, "k_mesh": [4, 4, 1], "largest_force_eV_per_angstrom": 0.052, "relaxation_settled": true, "thickest_mixed_layer_angstrom": 1.1, "contact_atoms": 55, "contact_atoms_over_3.6_angstrom_from_the_semiconductors": 33, "structure_from_the_learned_potential": {"lattice_angstrom": [[9.227, 0.0, 0.0], [4.614, 7.991, 0.0], [-3.033, 0.018, 38.136]], "species": ["In", "In", "In", "In", "Pd", "Pd", "Pd", "In", "In", "In", "In", "Pd", "Pd", "Pd", "Pd", "Pd", "Pd", "Si", "Si", "Si", "Si", "Si", "Si", "Si", "Si", "Si", "C", "C", "C", "C", "C", "C", "C", "C", "C", "Si", "Si", "Si", "Si", "Si", "Si", "Si", "Si", "Si", "C", "C", "C", "C", "C", "C", "C", "C", "C", "Si", "Si", "Si", "Si", "Si", "Si", "Si", "Si", "Si", "C", "C", "C", "C", "C", "C", "C", "C", "C", "Si", "Si", "Si", "Si", "Si", "Si", "Si", "Si", "Si", "C", "C", "C", "C", "C", "C", "C", "C", "C", "Si", "Si", "Si", "Si", "Si", "Si", "Si", "Si", "Si", "C", "C", "C", "C", "C", "C", "C", "C", "C", "Si", "Si", "Si", "Si", "Si", "Si", "Si", "Si", "Si", "C", "C", "C", "C", "C", "C", "C", "C", "C", "Si", "Si", "Si", "Si", "Si", "Si", "Si", "Si", "Si", "C", "C", "C", "C", "C", "C", "C", "C", "C", "Si", "Si", "Si", "Si", "Si", "Si", "Si", "Si", "Si", "C", "C", "C", "C", "C", "C", "C", "C", "C", "Si", "Si", "Si", "Si", "Si", "Si", "Si", "Si", "Si", "C", "C", "C", "C", "C", "C", "C", "C", "C", "Si", "Si", "Si", "Si", "Si", "Si", "Si", "Pd", "In", "Pd", "Pd", "Si", "Pd", "Pd", "Pd", "Pd", "In", "In", "In", "Pd", "In", "Pd", "In", "In", "In", "In", "Pd", "Pd", "Pd", "Pd", "In", "In", "In", "In", "Pd", "Pd", "Pd", "Pd", "In", "In", "In", "In", "Pd", "Pd", "Pd", "Pd"], "cartesian_positions_angstrom": [[7.717, 3.514, -15.493], [10.039, 7.508, -15.422], [5.37, 7.523, -15.469], [3.064, 3.605, -15.216], [7.695, 6.17, -14.678], [10.043, 2.199, -14.44], [5.342, 2.216, -14.402], [3.079, 0.79, -13.341], [5.432, 4.788, -13.226], [7.696, 0.842, -13.303], [9.961, 4.792, -13.266], [7.7, 3.409, -12.78], [10.026, 7.571, -12.719], [5.362, 7.567, -12.727], [12.308, 6.002, -12.677], [3.073, 3.241, -12.36], [7.699, 6.149, -11.98], [7.69, 2.69, -10.502], [10.741, 7.97, -10.476], [4.64, 7.97, -10.479], [12.304, 5.334, -10.412], [1.622, 2.694, -10.41], [4.532, 2.693, -10.41], [7.692, 7.97, -10.355], [6.158, 5.33, -10.309], [9.224, 5.33, -10.305], [7.69, 0.886, -9.882], [9.253, 3.535, -9.809], [6.127, 3.535, -9.809], [4.606, 0.904, -9.802], [1.546, 0.904, -9.806], [4.617, 6.218, -9.759], [10.763, 6.217, -9.758], [3.077, 3.598, -9.656], [7.69, 6.214, -9.652], [7.691, 0.886, -7.942], [9.235, 3.546, -7.884], [6.145, 3.546, -7.885], [4.612, 0.895, -7.882], [1.541, 0.894, -7.884], [4.614, 6.218, -7.86], [10.766, 6.218, -7.859], [3.076, 3.567, -7.804], [7.69, 6.217, -7.79], [6.158, 1.771, -7.286], [9.222, 1.771, -7.286], [12.303, 7.114, -7.272], [7.689, 4.424, -7.258], [3.076, 1.777, -7.249], [9.233, 7.116, -7.243], [6.145, 7.116, -7.244], [4.626, 4.447, -7.235], [10.753, 4.447, -7.235], [6.155, 1.775, -5.367], [7.69, 4.431, -5.35], [9.233, 7.11, -5.343], [9.225, 1.775, -5.367], [10.76, 4.444, -5.342], [12.304, 7.111, -5.361], [3.076, 1.774, -5.349], [4.621, 4.444, -5.342], [6.148, 7.11, -5.344], [7.69, 0.891, -4.732], [9.227, 3.547, -4.724], [10.769, 6.22, -4.723], [1.535, 0.893, -4.725], [3.076, 3.553, -4.724], [4.611, 6.22, -4.723], [4.617, 0.892, -4.725], [6.153, 3.547, -4.725], [7.69, 6.215, -4.728], [7.69, 0.888, -2.832], [9.227, 3.552, -2.832], [10.765, 6.215, -2.832], [1.538, 0.888, -2.832], [3.076, 3.552, -2.832], [4.614, 6.215, -2.832], [4.614, 0.888, -2.832], [6.152, 3.552, -2.832], [7.69, 6.215, -2.832], [0.0, 0.0, -2.209], [1.538, 2.664, -2.209], [3.076, 5.327, -2.209], [3.076, 0.0, -2.209], [4.614, 2.664, -2.209], [6.152, 5.327, -2.209], [6.152, 0.0, -2.209], [7.69, 2.664, -2.209], [9.227, 5.327, -2.209], [0.0, 0.0, -0.315], [1.538, 2.664, -0.315], [3.076, 5.327, -0.315], [3.076, 0.0, -0.315], [4.614, 2.664, -0.315], [6.152, 5.327, -0.315], [6.152, 0.0, -0.315], [7.69, 2.664, -0.315], [9.227, 5.327, -0.315], [7.69, 0.888, 0.315], [9.227, 3.552, 0.315], [10.765, 6.215, 0.315], [1.538, 0.888, 0.315], [3.076, 3.552, 0.315], [4.614, 6.215, 0.315], [4.614, 0.888, 0.315], [6.152, 3.552, 0.315], [7.69, 6.215, 0.315], [7.69, 0.888, 2.203], [9.227, 3.552, 2.203], [10.765, 6.215, 2.203], [1.538, 0.888, 2.203], [3.076, 3.552, 2.203], [4.614, 6.215, 2.203], [4.614, 0.888, 2.203], [6.152, 3.552, 2.203], [7.69, 6.215, 2.203], [6.152, 1.776, 2.826], [7.69, 4.44, 2.826], [9.227, 7.103, 2.826], [9.227, 1.776, 2.826], [10.765, 4.44, 2.826], [12.303, 7.103, 2.826], [3.076, 1.776, 2.826], [4.614, 4.44, 2.826], [6.152, 7.103, 2.826], [6.153, 1.776, 4.719], [7.689, 4.44, 4.72], [9.228, 7.1, 4.72], [9.228, 1.775, 4.72], [10.763, 4.438, 4.72], [12.304, 7.101, 4.726], [3.073, 1.777, 4.72], [4.612, 4.441, 4.726], [6.152, 7.103, 4.728], [7.693, 0.888, 5.351], [9.226, 3.55, 5.354], [10.765, 6.208, 5.356], [1.535, 0.891, 5.359], [3.069, 3.554, 5.356], [4.615, 6.215, 5.369], [4.612, 0.887, 5.336], [6.154, 3.554, 5.35], [7.691, 6.211, 5.358], [4.612, 0.885, 7.214], [6.151, 3.557, 7.237], [7.696, 0.881, 7.237], [9.224, 3.547, 7.242], [3.067, 3.558, 7.247], [10.769, 6.201, 7.247], [1.532, 0.889, 7.25], [7.69, 6.206, 7.25], [4.619, 6.216, 7.269], [10.766, 7.983, 7.823], [4.609, 2.664, 7.823], [7.688, 7.987, 7.839], [7.687, 2.659, 7.863], [9.228, 5.31, 7.892], [10.752, 2.669, 7.893], [6.158, 5.324, 7.898], [3.081, 5.327, 7.898], [0.003, 0.004, 7.898], [6.135, 0.0, 9.699], [4.61, 2.643, 9.699], [3.1, 0.01, 9.725], [7.667, 2.646, 9.751], [9.227, 5.305, 9.798], [10.748, 2.669, 9.798], [6.157, 5.331, 9.812], [0.009, -0.003, 9.812], [3.101, 5.339, 9.815], [4.622, 0.889, 10.284], [3.094, 3.548, 10.368], [6.119, 3.532, 10.366], [7.66, 0.863, 10.367], [10.774, 6.226, 10.371], [7.708, 6.239, 10.396], [1.573, 0.886, 10.395], [4.634, 6.223, 10.415], [9.184, 3.524, 10.499], [3.164, 3.132, 12.193], [10.447, 6.505, 12.194], [6.103, 3.15, 12.223], [7.316, 1.03, 12.226], [1.978, 1.121, 12.237], [8.111, 6.473, 12.239], [8.728, 3.262, 12.397], [4.731, 0.951, 12.462], [4.815, 6.336, 12.629], [9.278, 1.118, 13.579], [7.142, 4.812, 13.588], [11.387, 4.792, 13.604], [4.557, 3.761, 14.026], [11.728, 7.345, 14.025], [7.048, 7.616, 14.053], [9.527, 3.718, 14.616], [7.196, 2.368, 15.236], [2.31, 2.083, 15.326], [9.123, 6.265, 15.337], [4.88, 1.018, 15.38], [4.977, 6.301, 15.432], [11.792, 5.003, 15.95], [11.54, 7.629, 16.909], [4.694, 3.45, 16.941], [7.027, 7.59, 17.115], [9.28, 3.559, 17.269], [2.36, 2.207, 18.162], [4.601, 6.183, 18.061], [6.928, 2.197, 18.062], [9.261, 6.221, 18.185], [4.656, 0.881, 18.978], [6.964, 4.883, 18.944], [9.279, 0.899, 18.959], [11.574, 4.881, 18.996], [9.296, 3.599, 20.084], [11.579, 7.574, 19.71], [4.68, 3.529, 19.773], [6.989, 7.543, 19.926], [2.358, 2.233, 20.936], [4.635, 6.228, 20.797], [6.986, 2.21, 20.878], [9.313, 6.234, 21.003], [6.994, 4.871, 21.86], [4.669, 0.903, 21.88], [11.56, 4.851, 22.02], [9.29, 0.954, 21.896]]}, "structure_relaxed_in_r2scan": {"lattice_angstrom": [[9.227, 0.0, 0.0], [4.614, 7.991, 0.0], [-3.108, -0.051, 38.171]], "species": ["In", "In", "In", "In", "Pd", "Pd", "Pd", "In", "In", "In", "In", "Pd", "Pd", "Pd", "Pd", "Pd", "Pd", "Si", "Si", "Si", "Si", "Si", "Si", "Si", "Si", "Si", "C", "C", "C", "C", "C", "C", "C", "C", "C", "Si", "Si", "Si", "Si", "Si", "Si", "Si", "Si", "Si", "C", "C", "C", "C", "C", "C", "C", "C", "C", "Si", "Si", "Si", "Si", "Si", "Si", "Si", "Si", "Si", "C", "C", "C", "C", "C", "C", "C", "C", "C", "Si", "Si", "Si", "Si", "Si", "Si", "Si", "Si", "Si", "C", "C", "C", "C", "C", "C", "C", "C", "C", "Si", "Si", "Si", "Si", "Si", "Si", "Si", "Si", "Si", "C", "C", "C", "C", "C", "C", "C", "C", "C", "Si", "Si", "Si", "Si", "Si", "Si", "Si", "Si", "Si", "C", "C", "C", "C", "C", "C", "C", "C", "C", "Si", "Si", "Si", "Si", "Si", "Si", "Si", "Si", "Si", "C", "C", "C", "C", "C", "C", "C", "C", "C", "Si", "Si", "Si", "Si", "Si", "Si", "Si", "Si", "Si", "C", "C", "C", "C", "C", "C", "C", "C", "C", "Si", "Si", "Si", "Si", "Si", "Si", "Si", "Si", "Si", "C", "C", "C", "C", "C", "C", "C", "C", "C", "Si", "Si", "Si", "Si", "Si", "Si", "Si", "Pd", "In", "Pd", "Pd", "Si", "Pd", "Pd", "Pd", "Pd", "In", "In", "In", "Pd", "In", "Pd", "In", "In", "In", "In", "Pd", "Pd", "Pd", "Pd", "In", "In", "In", "In", "Pd", "Pd", "Pd", "Pd", "In", "In", "In", "In", "Pd", "Pd", "Pd", "Pd"], "cartesian_positions_angstrom": [[7.751, 3.579, -15.503], [10.072, 7.551, -15.447], [5.403, 7.575, -15.491], [3.08, 3.638, -15.224], [7.746, 6.227, -14.675], [10.064, 2.236, -14.464], [5.378, 2.234, -14.428], [3.103, 0.844, -13.387], [5.432, 4.81, -13.193], [7.713, 0.878, -13.279], [10.009, 4.838, -13.266], [7.736, 3.428, -12.782], [10.03, 7.639, -12.746], [5.393, 7.656, -12.73], [12.34, 6.075, -12.611], [3.073, 3.28, -12.413], [7.71, 6.186, -11.973], [7.683, 2.667, -10.511], [10.737, 7.955, -10.479], [4.626, 7.954, -10.478], [12.299, 5.318, -10.381], [1.634, 2.692, -10.424], [4.509, 2.693, -10.425], [7.681, 7.988, -10.358], [6.132, 5.304, -10.324], [9.241, 5.303, -10.32], [7.683, 0.869, -9.86], [9.251, 3.516, -9.815], [6.12, 3.517, -9.812], [4.601, 0.901, -9.803], [1.536, 0.901, -9.803], [4.613, 6.206, -9.745], [10.759, 6.206, -9.745], [3.072, 3.595, -9.627], [7.685, 6.197, -9.706], [7.686, 0.877, -7.939], [9.237, 3.533, -7.894], [6.137, 3.533, -7.895], [4.609, 0.894, -7.89], [1.535, 0.894, -7.889], [4.611, 6.209, -7.857], [10.764, 6.209, -7.857], [3.074, 3.565, -7.794], [7.687, 6.208, -7.825], [6.155, 1.763, -7.274], [9.218, 1.763, -7.274], [12.301, 7.105, -7.257], [7.688, 4.419, -7.27], [3.073, 1.771, -7.241], [9.226, 7.108, -7.25], [6.15, 7.108, -7.249], [4.628, 4.44, -7.221], [10.748, 4.44, -7.222], [6.153, 1.77, -5.365], [7.688, 4.428, -5.359], [9.227, 7.105, -5.35], [9.222, 1.77, -5.365], [10.756, 4.439, -5.339], [12.302, 7.106, -5.356], [3.074, 1.769, -5.348], [4.621, 4.439, -5.339], [6.149, 7.105, -5.35], [7.688, 0.886, -4.727], [9.223, 3.544, -4.723], [10.764, 6.217, -4.721], [1.534, 0.888, -4.724], [3.075, 3.55, -4.721], [4.612, 6.217, -4.721], [4.615, 0.887, -4.723], [6.154, 3.544, -4.723], [7.688, 6.21, -4.729], [7.69, 0.888, -2.832], [9.227, 3.552, -2.832], [10.765, 6.215, -2.832], [1.538, 0.888, -2.832], [3.076, 3.552, -2.832], [4.614, 6.215, -2.832], [4.614, 0.888, -2.832], [6.152, 3.552, -2.832], [7.69, 6.215, -2.832], [0.0, 0.0, -2.209], [1.538, 2.664, -2.209], [3.076, 5.327, -2.209], [3.076, 0.0, -2.209], [4.614, 2.664, -2.209], [6.152, 5.327, -2.209], [6.152, 0.0, -2.209], [7.69, 2.664, -2.209], [9.227, 5.327, -2.209], [0.0, 0.0, -0.315], [1.538, 2.664, -0.315], [3.076, 5.327, -0.315], [3.076, 0.0, -0.315], [4.614, 2.664, -0.315], [6.152, 5.327, -0.315], [6.152, 0.0, -0.315], [7.69, 2.664, -0.315], [9.227, 5.327, -0.315], [7.69, 0.888, 0.315], [9.227, 3.552, 0.315], [10.765, 6.215, 0.315], [1.538, 0.888, 0.315], [3.076, 3.552, 0.315], [4.614, 6.215, 0.315], [4.614, 0.888, 0.315], [6.152, 3.552, 0.315], [7.69, 6.215, 0.315], [7.69, 0.888, 2.203], [9.227, 3.552, 2.203], [10.765, 6.215, 2.203], [1.538, 0.888, 2.203], [3.076, 3.552, 2.203], [4.614, 6.215, 2.203], [4.614, 0.888, 2.203], [6.152, 3.552, 2.203], [7.69, 6.215, 2.203], [6.152, 1.776, 2.826], [7.69, 4.44, 2.826], [9.227, 7.103, 2.826], [9.227, 1.776, 2.826], [10.765, 4.44, 2.826], [12.303, 7.103, 2.826], [3.076, 1.776, 2.826], [4.614, 4.44, 2.826], [6.152, 7.103, 2.826], [6.156, 1.778, 4.72], [7.692, 4.44, 4.719], [9.23, 7.101, 4.72], [9.23, 1.777, 4.719], [10.766, 4.44, 4.719], [12.307, 7.101, 4.726], [3.076, 1.778, 4.721], [4.614, 4.443, 4.726], [6.154, 7.104, 4.728], [7.696, 0.888, 5.348], [9.229, 3.552, 5.351], [10.767, 6.21, 5.354], [1.537, 0.892, 5.356], [3.072, 3.555, 5.354], [4.618, 6.217, 5.367], [4.616, 0.888, 5.333], [6.156, 3.556, 5.349], [7.694, 6.212, 5.356], [4.616, 0.889, 7.212], [6.156, 3.562, 7.236], [7.702, 0.884, 7.236], [9.229, 3.552, 7.238], [3.074, 3.563, 7.246], [10.775, 6.206, 7.246], [1.536, 0.891, 7.248], [7.693, 6.21, 7.248], [4.624, 6.22, 7.266], [10.77, 7.99, 7.817], [4.616, 2.667, 7.818], [7.693, 7.992, 7.836], [7.693, 2.664, 7.857], [9.232, 5.314, 7.883], [10.757, 2.673, 7.884], [6.162, 5.329, 7.894], [3.087, 5.333, 7.892], [0.008, 0.007, 7.895], [6.146, 0.007, 9.693], [4.617, 2.653, 9.695], [3.105, 0.015, 9.721], [7.675, 2.653, 9.743], [9.23, 5.313, 9.79], [10.755, 2.671, 9.79], [6.164, 5.336, 9.813], [0.016, 0.002, 9.813], [3.106, 5.343, 9.809], [4.631, 0.896, 10.281], [3.103, 3.552, 10.354], [6.127, 3.538, 10.36], [7.668, 0.87, 10.363], [10.78, 6.238, 10.352], [7.714, 6.25, 10.393], [1.582, 0.89, 10.394], [4.641, 6.228, 10.419], [9.192, 3.531, 10.503], [3.126, 3.151, 12.175], [10.44, 6.475, 12.172], [6.13, 3.16, 12.208], [7.332, 1.051, 12.213], [1.965, 1.133, 12.234], [8.113, 6.462, 12.233], [8.751, 3.284, 12.403], [4.758, 0.959, 12.436], [4.804, 6.334, 12.618], [9.265, 1.132, 13.59], [7.148, 4.803, 13.596], [11.381, 4.793, 13.578], [4.56, 3.738, 13.98], [11.706, 7.357, 13.977], [7.048, 7.62, 14.038], [9.548, 3.727, 14.653], [7.19, 2.393, 15.252], [2.339, 2.051, 15.35], [9.092, 6.297, 15.356], [4.909, 1.024, 15.314], [4.959, 6.303, 15.415], [11.756, 4.99, 15.959], [11.569, 7.645, 16.889], [4.709, 3.463, 16.939], [6.984, 7.57, 17.163], [9.258, 3.536, 17.296], [2.358, 2.229, 18.158], [4.587, 6.149, 18.058], [6.888, 2.172, 18.057], [9.259, 6.201, 18.147], [4.615, 0.852, 19.03], [6.96, 4.863, 18.955], [9.266, 0.899, 18.982], [11.547, 4.873, 19.039], [9.264, 3.598, 20.122], [11.562, 7.568, 19.68], [4.671, 3.513, 19.801], [6.928, 7.508, 19.984], [2.35, 2.251, 20.95], [4.57, 6.2, 20.816], [6.953, 2.182, 20.878], [9.323, 6.236, 21.003], [6.967, 4.852, 21.847], [4.63, 0.9, 21.951], [11.488, 4.833, 22.181], [9.259, 0.942, 21.868]]}}, {"contact_face": "(111)", "contact_strains_percent": [1.7, 1.7], "area_angstrom2": 57.4, "formula": "C56In18Pd22Si63", "electron_barrier_eV": 1.76, "hole_barrier_eV": 1.38, "interface_energy_J_per_m2": 1.65, "rough_electron_barrier_at_the_opposite_face_eV": 1.52, "k_mesh": [4, 4, 1], "largest_force_eV_per_angstrom": 0.08, "relaxation_settled": true, "thickest_mixed_layer_angstrom": 0.2, "contact_atoms": 40, "contact_atoms_over_3.6_angstrom_from_the_semiconductors": 24, "structure_from_the_learned_potential": {"lattice_angstrom": [[6.152, 5.327, 0.0], [-7.689, 2.664, 0.0], [2.656, 1.741, 35.382]], "species": ["In", "In", "In", "Pd", "Pd", "In", "In", "In", "Pd", "Pd", "Pd", "Si", "Pd", "Si", "Si", "Si", "Si", "Si", "Si", "Si", "C", "C", "C", "C", "C", "C", "C", "Si", "Si", "Si", "Si", "Si", "Si", "Si", "C", "C", "C", "C", "C", "C", "C", "Si", "Si", "Si", "Si", "Si", "Si", "Si", "C", "C", "C", "C", "C", "C", "C", "Si", "Si", "Si", "Si", "Si", "Si", "Si", "C", "C", "C", "C", "C", "C", "C", "Si", "Si", "Si", "Si", "Si", "Si", "Si", "C", "C", "C", "C", "C", "C", "C", "Si", "Si", "Si", "Si", "Si", "Si", "Si", "C", "C", "C", "C", "C", "C", "C", "Si", "Si", "Si", "Si", "Si", "Si", "Si", "C", "C", "C", "C", "C", "C", "C", "Si", "Si", "Si", "Si", "Si", "Si", "Si", "C", "C", "C", "C", "C", "C", "C", "Si", "Si", "Si", "Si", "Si", "Si", "Pd", "Pd", "Pd", "Pd", "Pd", "Pd", "In", "In", "In", "Pd", "In", "In", "In", "Pd", "Pd", "Pd", "In", "In", "In", "Pd", "Pd", "Pd", "In", "In", "In", "Pd", "Pd", "Pd"], "cartesian_positions_angstrom": [[-2.171, 5.405, -15.469], [2.289, 6.211, -15.546], [0.845, 1.755, -15.438], [-2.088, 2.78, -14.79], [2.924, 3.543, -14.632], [5.152, 5.023, -13.322], [0.678, 4.562, -13.334], [-4.319, 3.642, -13.368], [2.842, 6.268, -12.748], [-2.058, 5.016, -12.728], [0.884, 1.893, -12.696], [-1.426, 2.57, -12.582], [0.019, 7.082, -12.284], [3.084, 5.385, -10.48], [-3.026, 5.301, -10.474], [1.494, 2.65, -10.446], [-4.66, 2.614, -10.389], [-0.025, 5.391, -10.384], [-7.62, 2.66, -10.378], [-1.543, 2.668, -10.315], [3.08, 3.557, -9.919], [-3.113, 3.537, -9.781], [-1.506, 0.867, -9.773], [0.001, 3.593, -9.77], [1.547, 6.197, -9.718], [-1.556, 6.224, -9.712], [-6.136, 3.573, -9.706], [3.078, 3.556, -7.945], [-3.09, 3.553, -7.879], [-1.529, 0.88, -7.876], [0.004, 3.567, -7.872], [1.542, 6.212, -7.845], [-1.544, 6.219, -7.842], [-6.148, 3.56, -7.836], [1.55, 4.432, -7.261], [-4.61, 4.459, -7.261], [4.6, 4.438, -7.259], [-3.069, 1.778, -7.254], [-1.544, 4.437, -7.253], [-0.003, 1.786, -7.25], [0.001, 7.105, -7.233], [-0.002, 1.78, -5.352], [1.544, 4.435, -5.357], [-4.61, 4.45, -5.357], [4.606, 4.44, -5.357], [-3.072, 1.779, -5.354], [-1.539, 4.439, -5.353], [0.001, 7.104, -5.344], [-6.149, 3.557, -4.724], [3.076, 3.554, -4.718], [-3.077, 3.553, -4.723], [-1.542, 6.217, -4.723], [-1.538, 0.888, -4.723], [0.001, 3.555, -4.723], [1.541, 6.213, -4.723], [-6.152, 3.552, -2.832], [3.076, 3.552, -2.832], [-3.076, 3.552, -2.832], [-1.538, 6.215, -2.832], [-1.538, 0.888, -2.832], [0.0, 3.552, -2.832], [1.538, 6.215, -2.832], [-4.614, 2.664, -2.209], [-3.076, 5.327, -2.209], [-1.538, 2.664, -2.209], [0.0, 5.327, -2.209], [0.0, 0.0, -2.209], [1.538, 2.664, -2.209], [3.076, 5.327, -2.209], [-4.614, 2.664, -0.315], [-3.076, 5.327, -0.315], [-1.538, 2.664, -0.315], [0.0, 5.327, -0.315], [0.0, 0.0, -0.315], [1.538, 2.664, -0.315], [3.076, 5.327, -0.315], [-6.152, 3.552, 0.315], [3.076, 3.552, 0.315], [-3.076, 3.552, 0.315], [-1.538, 6.215, 0.315], [-1.538, 0.888, 0.315], [0.0, 3.552, 0.315], [1.538, 6.215, 0.315], [-6.152, 3.552, 2.203], [3.076, 3.552, 2.203], [-3.076, 3.552, 2.203], [-1.538, 6.215, 2.203], [-1.538, 0.888, 2.203], [0.0, 3.552, 2.203], [1.538, 6.215, 2.203], [0.0, 1.776, 2.826], [1.538, 4.44, 2.826], [-4.614, 4.44, 2.826], [4.614, 4.44, 2.826], [-3.076, 1.776, 2.826], [-1.538, 4.44, 2.826], [0.0, 7.103, 2.826], [-0.007, 1.774, 4.738], [1.533, 4.431, 4.721], [-4.614, 4.44, 4.712], [4.612, 4.449, 4.733], [-3.068, 1.77, 4.715], [-1.53, 4.444, 4.724], [-0.008, 7.105, 4.717], [-6.145, 3.557, 5.336], [3.072, 3.551, 5.356], [-3.068, 3.55, 5.326], [-1.545, 6.213, 5.354], [-1.548, 0.894, 5.397], [-0.0, 3.548, 5.394], [1.54, 6.209, 5.324], [1.543, 6.206, 7.192], [-3.068, 3.54, 7.194], [3.064, 3.543, 7.243], [-6.168, 3.531, 7.226], [-1.552, 6.248, 7.261], [0.007, 3.555, 7.31], [-1.522, 0.877, 7.338], [-4.59, 2.64, 7.792], [0.011, 0.005, 7.83], [-0.006, 5.358, 7.841], [-3.096, 5.31, 7.844], [3.054, 5.31, 7.896], [1.555, 2.651, 7.91], [-1.55, 2.686, 7.933], [-3.273, 4.946, 9.67], [0.232, 5.676, 9.687], [-4.555, 2.821, 9.682], [2.604, 5.212, 9.741], [1.714, 2.346, 9.805], [-1.768, 2.89, 9.82], [-7.063, 2.672, 9.886], [-1.439, 5.046, 11.159], [-2.664, 1.305, 11.346], [3.401, 3.59, 11.342], [-0.061, 2.396, 11.376], [0.734, 7.136, 11.77], [5.677, 5.056, 12.356], [1.082, 4.57, 12.558], [-3.572, 3.69, 12.629], [1.631, 1.792, 13.585], [-1.115, 2.588, 14.047], [3.596, 3.644, 14.295], [0.514, 7.072, 14.412], [0.981, 4.33, 15.278], [-3.652, 3.579, 15.41], [5.609, 5.358, 15.17], [1.503, 1.742, 16.315], [3.025, 6.189, 16.161], [-1.57, 5.326, 16.062], [0.496, 7.07, 17.137], [3.606, 3.526, 17.138], [-1.101, 2.652, 16.85], [0.961, 4.384, 17.97], [-3.642, 3.529, 18.19], [5.575, 5.36, 18.008], [1.438, 1.778, 19.212], [2.97, 6.122, 19.08], [-1.642, 5.397, 18.888]]}, "structure_relaxed_in_r2scan": {"lattice_angstrom": [[6.152, 5.327, 0.0], [-7.689, 2.664, 0.0], [2.557, 1.735, 35.351]], "species": ["In", "In", "In", "Pd", "Pd", "In", "In", "In", "Pd", "Pd", "Pd", "Si", "Pd", "Si", "Si", "Si", "Si", "Si", "Si", "Si", "C", "C", "C", "C", "C", "C", "C", "Si", "Si", "Si", "Si", "Si", "Si", "Si", "C", "C", "C", "C", "C", "C", "C", "Si", "Si", "Si", "Si", "Si", "Si", "Si", "C", "C", "C", "C", "C", "C", "C", "Si", "Si", "Si", "Si", "Si", "Si", "Si", "C", "C", "C", "C", "C", "C", "C", "Si", "Si", "Si", "Si", "Si", "Si", "Si", "C", "C", "C", "C", "C", "C", "C", "Si", "Si", "Si", "Si", "Si", "Si", "Si", "C", "C", "C", "C", "C", "C", "C", "Si", "Si", "Si", "Si", "Si", "Si", "Si", "C", "C", "C", "C", "C", "C", "C", "Si", "Si", "Si", "Si", "Si", "Si", "Si", "C", "C", "C", "C", "C", "C", "C", "Si", "Si", "Si", "Si", "Si", "Si", "Pd", "Pd", "Pd", "Pd", "Pd", "Pd", "In", "In", "In", "Pd", "In", "In", "In", "Pd", "Pd", "Pd", "In", "In", "In", "Pd", "Pd", "Pd", "In", "In", "In", "Pd", "Pd", "Pd"], "cartesian_positions_angstrom": [[-2.027, 5.398, -15.422], [2.408, 6.223, -15.528], [0.978, 1.699, -15.46], [-1.778, 2.693, -14.774], [3.0, 3.508, -14.572], [5.103, 5.034, -13.236], [0.682, 4.544, -13.359], [-4.268, 3.631, -13.355], [2.806, 6.311, -12.75], [-2.04, 5.028, -12.721], [0.848, 1.903, -12.744], [-1.468, 2.612, -12.503], [0.025, 7.068, -12.319], [3.085, 5.386, -10.485], [-3.039, 5.291, -10.487], [1.472, 2.649, -10.478], [-4.654, 2.622, -10.383], [-0.038, 5.374, -10.384], [-7.652, 2.666, -10.384], [-1.55, 2.664, -10.271], [3.067, 3.554, -9.934], [-3.12, 3.536, -9.76], [-1.519, 0.868, -9.747], [-0.005, 3.591, -9.755], [1.535, 6.196, -9.735], [-1.567, 6.223, -9.726], [-6.147, 3.569, -9.732], [3.07, 3.554, -7.952], [-3.101, 3.553, -7.871], [-1.536, 0.874, -7.867], [0.002, 3.568, -7.87], [1.536, 6.211, -7.852], [-1.552, 6.216, -7.849], [-6.154, 3.559, -7.85], [1.546, 4.435, -7.258], [-4.621, 4.457, -7.257], [4.595, 4.431, -7.254], [-3.077, 1.775, -7.248], [-1.55, 4.436, -7.249], [-0.006, 1.783, -7.247], [-0.006, 7.105, -7.238], [-0.004, 1.779, -5.351], [1.542, 4.436, -5.357], [-4.617, 4.449, -5.357], [4.602, 4.436, -5.356], [-3.077, 1.776, -5.352], [-1.544, 4.438, -5.353], [-0.003, 7.105, -5.347], [-6.153, 3.555, -4.723], [3.072, 3.552, -4.718], [-3.082, 3.552, -4.724], [-1.544, 6.216, -4.724], [-1.54, 0.886, -4.724], [-0.002, 3.554, -4.724], [1.536, 6.214, -4.724], [-6.152, 3.552, -2.832], [3.076, 3.552, -2.832], [-3.076, 3.552, -2.832], [-1.538, 6.215, -2.832], [-1.538, 0.888, -2.832], [0.0, 3.552, -2.832], [1.538, 6.215, -2.832], [-4.614, 2.664, -2.209], [-3.076, 5.327, -2.209], [-1.538, 2.664, -2.209], [0.0, 5.327, -2.209], [0.0, 0.0, -2.209], [1.538, 2.664, -2.209], [3.076, 5.327, -2.209], [-4.614, 2.664, -0.315], [-3.076, 5.327, -0.315], [-1.538, 2.664, -0.315], [0.0, 5.327, -0.315], [0.0, 0.0, -0.315], [1.538, 2.664, -0.315], [3.076, 5.327, -0.315], [-6.152, 3.552, 0.315], [3.076, 3.552, 0.315], [-3.076, 3.552, 0.315], [-1.538, 6.215, 0.315], [-1.538, 0.888, 0.315], [0.0, 3.552, 0.315], [1.538, 6.215, 0.315], [-6.152, 3.552, 2.203], [3.076, 3.552, 2.203], [-3.076, 3.552, 2.203], [-1.538, 6.215, 2.203], [-1.538, 0.888, 2.203], [0.0, 3.552, 2.203], [1.538, 6.215, 2.203], [0.0, 1.776, 2.826], [1.538, 4.44, 2.826], [-4.614, 4.44, 2.826], [4.614, 4.44, 2.826], [-3.076, 1.776, 2.826], [-1.538, 4.44, 2.826], [0.0, 7.103, 2.826], [-0.008, 1.773, 4.737], [1.532, 4.431, 4.72], [-4.615, 4.442, 4.714], [4.612, 4.448, 4.733], [-3.069, 1.77, 4.714], [-1.529, 4.442, 4.722], [-0.01, 7.104, 4.718], [-6.144, 3.557, 5.337], [3.069, 3.553, 5.356], [-3.07, 3.55, 5.32], [-1.548, 6.21, 5.35], [-1.55, 0.894, 5.394], [0.0, 3.546, 5.388], [1.539, 6.21, 5.319], [1.542, 6.208, 7.182], [-3.07, 3.541, 7.183], [3.06, 3.545, 7.245], [-6.172, 3.524, 7.228], [-1.556, 6.239, 7.253], [0.005, 3.548, 7.304], [-1.522, 0.879, 7.335], [-4.591, 2.638, 7.79], [0.011, -0.006, 7.826], [-0.005, 5.35, 7.825], [-3.102, 5.309, 7.834], [3.049, 5.314, 7.9], [1.553, 2.641, 7.91], [-1.556, 2.69, 7.924], [-3.28, 4.961, 9.657], [0.205, 5.726, 9.651], [-4.551, 2.849, 9.676], [2.61, 5.269, 9.74], [1.698, 2.274, 9.789], [-1.804, 2.916, 9.797], [-7.109, 2.643, 9.909], [-1.451, 5.11, 11.13], [-2.651, 1.334, 11.375], [3.347, 3.603, 11.315], [-0.063, 2.465, 11.361], [0.745, 7.258, 11.809], [5.667, 5.097, 12.397], [1.066, 4.64, 12.526], [-3.512, 3.732, 12.653], [1.611, 1.806, 13.591], [-1.138, 2.517, 14.066], [3.634, 3.65, 14.242], [0.534, 7.053, 14.441], [0.988, 4.279, 15.237], [-3.621, 3.591, 15.412], [5.66, 5.319, 15.226], [1.545, 1.745, 16.322], [3.042, 6.181, 16.168], [-1.525, 5.302, 16.103], [0.534, 7.114, 17.175], [3.629, 3.573, 17.068], [-1.047, 2.601, 16.833], [0.973, 4.37, 17.934], [-3.607, 3.524, 18.194], [5.61, 5.336, 18.043], [1.427, 1.754, 19.217], [3.009, 6.072, 19.04], [-1.574, 5.36, 18.99]]}}], "notes_on_the_results": {"notes": ["the search could add or remove atoms at the chemical potentials given, as if from a reservoir, and the interface energy includes what that gained; had the two crystals been their only source, with pure elements left over, the same cells would give 2.28 J/m², or less if those elements reacted in turn"]}, "run_times": ["structure search with the learned potential PET-MAD, 2 runs (159 to 225 atoms): 750 to 825 s each on 16 vCPUs (AMD EPYC).", "r²SCAN relaxation in our DFT code, 2 runs (159 to 225 atoms): 139 to 366 s each on 16 vCPUs (AMD EPYC).", "r²SCAN single point in our DFT code (225 atoms): 1,761 s on 16 vCPUs (Intel Xeon).", "r²SCAN single point in our DFT code (159 atoms): 153 s on 16 vCPUs (AMD EPYC)."]}